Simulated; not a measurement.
{"material": "amorphous SiO₂/largely crystalline HfO₂ with an oxide layer of 75% Sn and 25% Sr", "family": "dipole layers between amorphous silica and largely crystalline hafnia", "design": {"dopant": "Sr", "codopant": "Sn", "share": 75}, "added_cations_1e14_per_cm2": {"Sn": 5.44, "Sr": 1.81}, "method": "Learned potentials made this structure. NEP89 quenched the two films, and PET-MAD relaxed them, and then, with every mass set to 25 u, melted the middle of the stack at 5000 K, held it at 3200 K for 4.5 ps, cooled it to 1400 K in 9 ps and then to 100 K, and relaxed it. r²SCAN at 500 eV (PAW, Γ point, dipole correction) then relaxed it for up to 12 steps, towards 0.12 eV/Å. Atoms tagged 0 stayed where the potentials put them, and those tagged 2 moved as one body. The undoped stacks' and crystalline oxides' values were calculated beforehand in the DFT code, with the same PAW files. A threshold shift is the vacuum step of a blank, which is the same stack with a layer of HfO₂, less this stack's.", "check_against_measurements": "This method missed its check: for six elements, differences between mean shifts were 0.32 V off, where 0.25 was allowed and predicting no change gives 0.44. That supports a large change's direction, and not its size. The other quantities are unchecked. No measured shift was compared for Sn. Measured with Sr alone, in other stacks: the most negative of five caps of unknown dose (Kirsch et al., Applied Physics Letters, 2008), whose shifts were 0.25 to 0.6 V in size (Sivasubramani et al., VLSI Symposium 2007).", "limits": "There is no silicon channel, gate metal or fixed charge, and the layer was put at the interface by hand. The potentials have no explicit long-range electrostatics. PET-MAD's energies favour large dipoles more than r²SCAN's do, so it probably exaggerates differences between layers. The slab's free faces can set its gap. The melt's height is fixed by an assumed volume for each oxide, which the added thickness mostly repeats.", "note": "This is one small glass. Its step scatters from glass to glass by 0.6 to 1.2 V, depending on the layer, so only the mean of many is a prediction. A state's shares are as the DFT code divides it among the atoms, and another division would give other shares.", "zero_of_the_shifts": "The blank only adds HfO₂ to HfO₂, which should shift nothing, yet its vacuum step lies 0.26 ± 0.05 V from that of the stack with no layer, for an unknown cause. So the zero of these shifts is unsure by about that much, and those from the blank were mostly more negative than the measured ones.", "threshold_shift_of_all_cells_V": {"mean": -0.288, "standard_error": 0.073, "cells": 123, "mean_from_the_stack_with_no_layer": -0.022}, "r2SCAN": {"vacuum_step_hafnia_less_silica_eV": -0.437, "slab_gap_eV": 1.692, "highest_filled_state_shares": {"O": 0.95, "Si": 0.0, "Hf": 0.04, "Sr": 0.0, "Sn": 0.0}, "lowest_empty_state_shares": {"O": 0.54, "Si": 0.03, "Hf": 0.02, "Sr": 0.0, "Sn": 0.41}, "threshold_shift_V": -0.858, "largest_force_left_eV_per_angstrom": 0.677, "dopants": {"Sn": {"effective_coordination_number": 4.85, "oxygen_bond_angstrom": 2.03, "share_of_its_oxygens_on_Si": 0.46, "share_of_its_oxygens_on_Hf": 0.64}, "Sr": {"effective_coordination_number": 5.69, "oxygen_bond_angstrom": 2.629, "share_of_its_oxygens_on_Si": 0.33, "share_of_its_oxygens_on_Hf": 0.75}}, "Si_O_Si_bridges": 41, "oxygens_on_one_Si": 14, "O_O_bonds": 0}, "structure_from_the_learned_potentials": {"cell_angstrom": [10.5, 10.5, 29.0], "elements": "O O Si O O O O Si O O O Si O O O Si O Si Si O O O O O O O Si O Si Si O O O Si O O Si O Si O Si O O O O Si O O Si O Si O O O O Si O O Si O O Si Si O O Si Si O Si Si O O O O Hf O O O O O O O O O Hf Hf O Hf Hf O O Hf O Hf O O O Hf O Hf Hf O O O O O O Hf Hf O O O Hf Hf O O Hf O Hf O O Hf O O O Hf O O O O Hf Hf O Hf O O O Hf O O O O Hf Hf O O Sr O O Sn O O O Sn O O Sn Sr O Sn O O Sn O Sn O", "tags": "1000100110000110010010110010011010101111100110011111001110000100111100112212111222122212111221121121212122212211121212112222122111122211211121211111111111111111111111", "positions_angstrom": [[6.296, 9.108, 9.753], [10.329, 9.98, 5.344], [3.38, 1.358, 6.047], [6.757, 5.049, 8.241], [0.858, 9.218, 9.701], [6.169, 8.656, 5.543], [4.841, 9.188, 7.726], [5.33, 2.506, 15.532], [4.662, 7.5, 12.043], [3.032, 5.545, 5.118], [8.821, 7.913, 5.42], [7.364, 7.682, 6.087], [7.902, 3.769, 6.272], [8.244, 7.683, 10.41], [3.094, 1.868, 10.217], [0.332, 0.782, 6.162], [10.494, 8.426, 7.452], [4.153, 2.083, 9.06], [10.331, 9.633, 8.541], [9.469, 2.91, 8.268], [8.015, 3.506, 12.545], [4.723, 3.605, 8.868], [2.495, 7.291, 10.636], [5.339, 0.945, 9.282], [10.488, 4.592, 6.564], [1.016, 7.548, 5.153], [10.102, 3.672, 9.612], [3.54, 8.05, 5.781], [9.413, 3.357, 6.707], [5.373, 8.753, 12.799], [10.45, 0.771, 12.501], [0.295, 0.471, 7.766], [0.106, 2.724, 10.811], [10.304, 8.426, 5.822], [5.006, 10.18, 12.136], [1.853, 0.997, 5.726], [2.21, 8.882, 10.511], [6.974, 8.449, 12.75], [4.068, 10.248, 15.029], [5.289, 0.879, 15.254], [0.478, 2.298, 12.363], [9.912, 2.078, 5.84], [6.963, 6.157, 5.783], [6.45, 4.583, 10.802], [0.826, 4.597, 9.031], [3.625, 4.202, 5.885], [1.872, 6.428, 7.284], [2.051, 9.683, 11.907], [7.688, 8.542, 9.162], [3.558, 9.572, 9.885], [5.642, 4.835, 9.415], [2.081, 2.414, 12.651], [3.558, 1.579, 7.654], [3.666, 2.724, 5.195], [3.561, 5.051, 11.744], [4.993, 9.858, 9.178], [4.718, 6.151, 9.692], [4.324, 0.111, 5.58], [2.386, 6.914, 5.8], [5.187, 4.408, 6.252], [7.48, 7.823, 7.686], [8.285, 7.721, 12.071], [4.714, 9.126, 6.124], [2.556, 3.998, 7.108], [9.598, 8.431, 12.648], [7.926, 4.739, 11.496], [3.859, 6.477, 11.066], [8.993, 4.642, 10.28], [6.7, 4.818, 6.629], [1.29, 4.928, 7.52], [8.126, 6.106, 12.347], [8.781, 9.742, 8.967], [6.389, 5.711, 23.817], [1.139, 8.465, 22.056], [0.957, 0.433, 19.655], [1.131, 5.737, 21.865], [0.794, 4.478, 18.124], [1.615, 8.153, 14.21], [6.343, 1.643, 19.707], [4.643, 8.467, 22.045], [4.642, 0.492, 21.86], [6.39, 0.461, 23.812], [1.156, 9.426, 18.256], [2.887, 5.712, 23.811], [9.892, 9.585, 22.354], [8.137, 1.748, 23.449], [2.877, 4.766, 20.261], [8.138, 6.997, 23.447], [9.876, 8.325, 18.357], [2.792, 10.131, 20.255], [0.538, 1.502, 17.908], [4.639, 1.75, 23.443], [4.638, 3.215, 22.054], [4.745, 0.213, 19.74], [6.36, 4.425, 20.232], [9.889, 8.15, 23.881], [9.751, 7.005, 19.867], [8.118, 0.571, 19.653], [6.387, 8.152, 23.869], [4.556, 6.109, 19.75], [4.639, 7.002, 23.438], [8.781, 7.152, 17.16], [6.387, 2.902, 23.878], [8.715, 9.996, 17.842], [1.135, 3.213, 22.054], [9.886, 5.708, 23.817], [8.145, 8.462, 22.056], [8.07, 5.819, 19.742], [9.884, 4.332, 22.347], [9.886, 2.9, 23.874], [2.862, 7.188, 19.419], [9.851, 1.735, 20.151], [9.832, 3.127, 18.651], [2.886, 4.333, 22.347], [9.915, 4.478, 20.279], [2.892, 8.151, 23.868], [3.365, 0.937, 11.997], [9.892, 0.459, 23.826], [10.044, 5.536, 16.697], [3.006, 0.428, 14.01], [2.886, 2.901, 23.874], [2.892, 9.584, 22.343], [8.145, 0.486, 21.869], [4.64, 5.737, 21.861], [8.498, 4.729, 18.127], [1.137, 1.748, 23.446], [2.894, 0.46, 23.811], [9.864, 3.105, 16.311], [4.832, 8.916, 14.362], [6.573, 9.775, 20.286], [9.28, 0.984, 16.512], [6.389, 4.333, 22.348], [8.136, 3.208, 22.054], [1.136, 6.999, 23.445], [9.884, 9.696, 20.16], [3.908, 1.856, 18.897], [8.136, 5.736, 21.865], [1.188, 5.803, 19.601], [1.067, 5.426, 15.391], [8.481, 5.269, 15.301], [1.134, 0.49, 21.865], [0.049, 0.053, 15.253], [6.396, 9.584, 22.343], [2.536, 6.646, 15.022], [4.684, 9.18, 18.527], [8.287, 1.929, 18.101], [6.462, 6.048, 16.593], [3.47, 7.171, 16.634], [3.236, 10.018, 16.368], [4.244, 4.011, 13.327], [4.143, 5.689, 14.329], [6.184, 3.29, 14.338], [3.833, 3.079, 15.168], [6.816, 1.53, 12.894], [0.776, 6.936, 17.774], [8.121, 1.614, 14.945], [0.526, 9.623, 13.489], [1.654, 2.198, 15.542], [5.987, 2.97, 16.903], [5.4, 3.162, 18.806], [4.817, 2.357, 12.381], [4.719, 4.947, 18.185], [8.708, 3.494, 14.544], [6.438, 6.825, 19.249], [2.944, 8.615, 17.849], [10.444, 3.214, 13.592]]}, "structure_after_r2SCAN": {"cell_angstrom": [10.5, 10.5, 29.0], "elements": "O O Si O O O O Si O O O Si O O O Si O Si Si O O O O O O O Si O Si Si O O O Si O O Si O Si O Si O O O O Si O O Si O Si O O O O Si O O Si O O Si Si O O Si Si O Si Si O O O O Hf O O O O O O O O O Hf Hf O Hf Hf O O Hf O Hf O O O Hf O Hf Hf O O O O O O Hf Hf O O O Hf Hf O O Hf O Hf O O Hf O O O Hf O O O O Hf Hf O Hf O O O Hf O O O O Hf Hf O O Sr O O Sn O O O Sn O O Sn Sr O Sn O O Sn O Sn O", "tags": "1000100110000110010010110010011010101111100110011111001110000100111100112212111222122212111221121121212122212211121212112222122111122211211121211111111111111111111111", "positions_angstrom": [[6.337, 9.11, 9.761], [10.329, 9.98, 5.344], [3.38, 1.358, 6.047], [6.757, 5.049, 8.241], [0.955, 9.259, 9.632], [6.169, 8.656, 5.543], [4.841, 9.188, 7.726], [5.061, 2.473, 15.51], [4.64, 7.577, 11.956], [3.032, 5.545, 5.118], [8.821, 7.913, 5.42], [7.364, 7.682, 6.087], [7.902, 3.769, 6.272], [8.176, 7.487, 10.366], [3.117, 1.826, 10.202], [0.332, 0.782, 6.162], [10.494, 8.426, 7.452], [4.172, 2.087, 9.04], [10.331, 9.633, 8.541], [9.469, 2.91, 8.268], [7.772, 3.175, 12.451], [4.723, 3.605, 8.868], [2.559, 7.252, 10.444], [5.381, 0.963, 9.262], [10.488, 4.592, 6.564], [1.016, 7.548, 5.153], [10.148, 3.607, 9.588], [3.54, 8.05, 5.781], [9.413, 3.357, 6.707], [5.484, 8.684, 12.787], [10.757, 0.711, 12.445], [0.295, 0.471, 7.766], [0.272, 2.564, 10.644], [10.304, 8.426, 5.822], [5.374, 10.295, 12.269], [1.853, 0.997, 5.726], [2.265, 8.823, 10.43], [7.035, 8.257, 12.738], [4.011, 10.12, 14.93], [5.226, 0.839, 15.042], [0.593, 2.264, 12.218], [9.912, 2.078, 5.84], [6.963, 6.157, 5.783], [6.406, 4.501, 10.776], [0.809, 4.619, 9.033], [3.625, 4.202, 5.885], [1.872, 6.428, 7.284], [2.111, 9.498, 11.882], [7.704, 8.468, 9.175], [3.674, 9.644, 10.024], [5.647, 4.829, 9.393], [2.218, 2.461, 12.541], [3.558, 1.579, 7.654], [3.666, 2.724, 5.195], [3.536, 5.014, 11.555], [5.065, 9.874, 9.154], [4.814, 6.198, 9.65], [4.324, 0.111, 5.58], [2.386, 6.914, 5.8], [5.187, 4.408, 6.252], [7.48, 7.823, 7.686], [8.308, 7.492, 12.015], [4.714, 9.126, 6.124], [2.556, 3.998, 7.108], [9.632, 8.254, 12.503], [7.853, 4.522, 11.487], [3.895, 6.467, 10.985], [9.007, 4.427, 10.374], [6.7, 4.818, 6.629], [1.29, 4.928, 7.52], [8.134, 5.883, 12.338], [8.817, 9.666, 9.075], [6.152, 5.405, 23.666], [0.902, 8.159, 21.905], [0.697, 0.127, 19.563], [0.894, 5.432, 21.714], [0.548, 4.127, 17.947], [1.597, 8.046, 14.139], [6.084, 1.399, 19.545], [4.406, 8.161, 21.894], [4.404, 0.186, 21.709], [6.152, 0.155, 23.661], [0.939, 9.177, 18.053], [2.65, 5.407, 23.66], [9.655, 9.279, 22.203], [7.9, 1.442, 23.298], [2.661, 4.453, 20.083], [7.901, 6.691, 23.296], [9.683, 8.036, 18.214], [2.557, 9.815, 20.053], [0.207, 1.145, 17.77], [4.402, 1.444, 23.292], [4.401, 2.91, 21.903], [4.515, -0.041, 19.601], [6.118, 4.151, 20.077], [9.652, 7.844, 23.73], [9.49, 6.704, 19.682], [7.837, 0.281, 19.523], [6.15, 7.846, 23.717], [4.338, 5.871, 19.632], [4.402, 6.696, 23.287], [8.624, 6.953, 16.909], [6.15, 2.596, 23.727], [8.486, 9.689, 17.694], [0.898, 2.907, 21.902], [9.649, 5.402, 23.666], [7.908, 8.156, 21.905], [7.835, 5.519, 19.632], [9.647, 4.026, 22.196], [9.648, 2.594, 23.723], [2.64, 6.923, 19.311], [9.593, 1.456, 20.005], [9.553, 2.849, 18.525], [2.648, 4.027, 22.196], [9.678, 4.187, 20.115], [2.655, 7.846, 23.717], [3.378, 0.728, 11.864], [9.655, 0.154, 23.675], [9.818, 5.317, 16.583], [3.011, 0.308, 13.85], [2.649, 2.595, 23.723], [2.655, 9.278, 22.192], [7.907, 0.18, 21.718], [4.403, 5.431, 21.71], [8.276, 4.468, 17.954], [0.9, 1.442, 23.295], [2.656, 0.154, 23.659], [9.687, 2.638, 16.032], [4.868, 8.843, 14.302], [6.336, 9.511, 20.118], [9.082, 0.631, 16.411], [6.152, 4.027, 22.197], [7.898, 2.903, 21.903], [0.899, 6.693, 23.294], [9.655, 9.397, 19.992], [3.608, 1.579, 18.698], [7.899, 5.43, 21.714], [0.987, 5.462, 19.465], [0.759, 5.239, 15.22], [8.317, 4.937, 15.155], [0.897, 0.184, 21.714], [-0.108, -0.2, 15.11], [6.158, 9.279, 22.192], [2.259, 6.442, 15.005], [4.524, 8.948, 18.357], [8.046, 1.627, 17.891], [6.292, 5.776, 16.535], [3.309, 7.027, 16.521], [3.15, 9.953, 16.252], [3.7, 3.823, 13.157], [3.759, 5.473, 14.176], [5.977, 3.216, 14.371], [3.563, 2.914, 15.085], [6.376, 1.583, 13.212], [0.595, 6.632, 17.662], [7.989, 1.285, 14.374], [0.498, 9.458, 13.387], [1.663, 1.652, 15.914], [5.735, 2.76, 16.892], [5.055, 2.939, 18.76], [4.765, 2.271, 12.288], [4.443, 4.722, 18.052], [8.769, 3.247, 14.335], [6.236, 6.545, 19.083], [2.757, 8.401, 17.801], [10.408, 3.278, 13.244]]}, "run_times": ["melt and quench of 2 cells with the learned potential PET-MAD, 64 runs (166 atoms): 2,169 to 5,450 s each on 4 vCPUs (AMD EPYC, Intel Xeon).", "r²SCAN relaxation, 127 runs (166 atoms): 110 to 1,096 s each on 16 vCPUs (AMD EPYC, Intel Xeon).", "HSE06 single point, 4 runs (166 atoms): 696 to 1,161 s each on 16 vCPUs (Intel Xeon)."]}